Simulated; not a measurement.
{"material": "amorphous C₈₅Si₁₅ at 2.106 g/cm³", "nominal_atomic_percent": {"C": 85.0, "Si": 15.0}, "how_its_cells_were_made": "Learned potentials (NEPs) cooled 6 melts of about 100 atoms (starting temperature 3900 to 4600 K) at 140 to 640 K/ps, at the stated density. Of several coolings of each, the amorphous one of lowest energy was annealed by the learned potential PET-MAD. The amorphous ones were 5 from NEP89. VASP, in r²SCAN+rVV10 without spin, then relaxed each glass's atoms at 0 K. Springs hindered gas molecules from forming while it was hot. The density is an input. So fast a quench leaves far more dangling bonds than a real film has, and the composition may really crystallise or unmix.", "remarks": ["Some of these results are doubtful; see the notes after them."], "cells": 5, "density": {"method": "It's an input.", "g_per_cm3": 2.11}, "pressure": {"method": "The static pressure at that density, in r²SCAN+rVV10 by our DFT code.", "known_error": "It was within 1.5 GPa of VASP's in 19 films. It depends on the quench, and isn't a prediction of a deposited film's stress.", "gpa": -3.8}, "thermal_conductivity": {"method": "Calculated by the harmonic theory of Allen and Feldman, in r²SCAN+rVV10 without spin, by our plane-wave PAW DFT code. That relaxed each cell's atoms again at its volume, to 0.003 eV/Å, and found its force constants by perturbation theory, at 500 eV and the k-point (¼, ¼, ¼). They were interpolated to 4×4×4 wavevectors. The long-ranged forces of the Born charges are left out in every cell, where the filled and empty levels at that k-point, which may be a defect's, lie within 0.5 eV, and the levels there are smeared by 0.05 eV. A mode's diffusivity sums its couplings to the others by the heat flux, and we gave that sum's delta function a Gaussian's standard deviation of 2.2 to 2.3 meV, which is four spacings of the lower half of the modes. The modes have Bose–Einstein statistics, and the structure is frozen at every temperature. Anharmonicity, the long free paths of sound waves, any electrons' heat and a film's interfaces are left out.", "known_error": "It failed its check, and can read far too low. For 17 films of silicon nitride, silicon and carbon at room temperature, it gave a median 0.7 of the measured value, and 0.4 to 1.0 for eight in ten. It told them apart no better than one constant does. Hydrogenated silicon came out at a third of the measured value, and a bulk diamond-like carbon at under a tenth. Three carbon films read 0.8 to 1.5 at room temperature, and 0.4 to 0.9 at 100 K.", "numerical_tests": "In tests on ten networks' cells, more k-points moved the value at 300 K by 1% or less, and the Born charges' forces by up to 3%. Twice the atoms raised silicon's by 11%. VASP's force constants, with our own sum, agreed within about 1% in one cell.", "cautions": ["Some of these results are doubtful; see the notes after them."], "at_300_k_w_per_m_k": 1.21, "its_standard_error_over_the_cells": 0.02, "by_cell_at_300_k_w_per_m_k": {"1": 1.21, "2": 1.15, "3": 1.23, "4": 1.25, "5": 1.24}, "thermal_diffusivity_at_300_k_mm2_per_s": 0.734, "by_temperature_w_per_m_k": {"100 K": 0.414, "150 K": 0.677, "200 K": 0.897, "250 K": 1.07, "300 K": 1.21, "400 K": 1.41, "500 K": 1.54, "600 K": 1.63}, "notes_on_the_results": {"cautions": ["In cells 1, 2, 4 and 5, halving or doubling the Gaussian changes the value at 100 K by 11%."]}}, "minimum_thermal_conductivity": {"method": "Cahill and Pohl's formula, for comparison, with the speeds of sound from Voigt's averages of VASP's r²SCAN+rVV10 elastic constants. For those a learned potential proposed how the ions follow a strain.", "known_error": "For 17 films, the value at 300 K was a median 0.75 of the measured one, and 0.55 to 1.5 for eight in ten. It told them apart no better than one constant does.", "longitudinal_and_transverse_speeds_km_per_s": [10.1, 5.94], "at_300_k_w_per_m_k": 1.6, "at_high_temperature_w_per_m_k": 2.4}, "thermodynamics": {"method": "Our harmonic sums over the same r²SCAN+rVV10 modes of our DFT code, at constant volume.", "known_error": "They weren't checked against measurements. They leave out anharmonicity, expansion, the glass transition and the configurational entropy.", "heat_capacity_j_per_g_k": {"100 K": 0.181, "150 K": 0.342, "200 K": 0.503, "250 K": 0.652, "300 K": 0.785, "400 K": 1.01, "500 K": 1.17, "600 K": 1.29}, "vibrational_entropy_at_300_k_j_per_k_and_mole_of_atoms": 8.27, "zero_point_energy_mev_per_atom": 141.0}, "vibrations": {"method": "Our sums over the same harmonic r²SCAN+rVV10 modes and Allen–Feldman diffusivities of our DFT code, with the cells pooled. A participation ratio is 1 where all atoms share a mode's energy equally.", "known_error": "They weren't checked against measurements. In four cells of various glasses, VASP's wavenumbers agreed within about 5 cm⁻¹ (root mean square). So small a cell describes the lowest band poorly, and overstates a localised mode's participation ratio.", "columns": ["per cent of the modes", "their mean diffusivity in mm²/s", "per cent of the conductivity at 300 K", "their mean participation ratio at Γ"], "by_wavenumber_per_cm": {"0 to 100": [1.3, 1.877, 7.4, 0.09], "100 to 200": [5.6, 1.147, 18.4, 0.34], "200 to 300": [7.8, 0.968, 20.0, 0.37], "300 to 400": [9.6, 0.792, 18.2, 0.39], "400 to 500": [9.4, 0.641, 12.4, 0.41], "500 to 600": [8.4, 0.552, 8.1, 0.44], "600 to 700": [9.2, 0.509, 6.6, 0.43], "700 to 800": [8.9, 0.405, 4.1, 0.4], "800 to 900": [5.9, 0.4, 2.1, 0.32], "900 to 1000": [4.2, 0.396, 1.1, 0.27], "1000 to 1100": [4.3, 0.327, 0.7, 0.27], "1100 to 1200": [4.5, 0.244, 0.4, 0.25], "1200 to 1300": [5.6, 0.153, 0.2, 0.21], "1300 to 1400": [6.1, 0.112, 0.1, 0.2], "1400 to 1500": [5.2, 0.075, 0.1, 0.14], "1500 to 1600": [3.2, 0.042, 0.0, 0.09], "1600 to 1700": [0.3, 0.0, 0.0, 0.03], "1800 to 1900": [0.2, 0.0, 0.0, 0.02], "1900 to 2000": [0.1, 0.0, 0.0, 0.04], "2000 to 2100": [0.1, 0.0, 0.0, 0.03]}}, "notes_on_the_results": {"remarks": ["1 of the 6 melts ended with crystallites or stacked layers, and is left out."]}, "run_times": ["r²SCAN+rVV10 relaxation, perturbation theory and Allen–Feldman sums in our DFT code, 5 runs (100 atoms): 270 to 424 s each on 16 vCPUs (AMD EPYC)."]}